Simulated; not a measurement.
{"subject": "A step of wet etching: the Si–O bond of Si(CH₃)₂–O in the ring Si(CH₃)₂O(SiH₂O)₂, attacked in water by water, with 3 further water molecules", "context": "The cluster is a free molecule that stands for one site of a low-k organosilicate, with no lattice to hold it. The etchant is met in rinses and every aqueous bath. Clusters and etchants are crossed systematically, so this needn't be a workable etch, and one step's rate isn't a film's etch rate.", "cluster_smiles": "C[Si:1]1(C)O[SiH2]O[SiH2][O:2]1", "etchant_smiles": "[OH2:3]", "numbered_atoms": "1 is the centre, 2 leaves it, and 3 or an atom like it attacks. Protons on N, O, S and halogens are free to move, so the names are of the starting forms.", "total_charge": 0, "method": {"search": "A learned potential (OrbMol-v2), with a correction for the solvent that we fitted to DFT, searched at random for the complexes, intermediates and saddles, with protons passing directly or by way of the other molecules. It kept only paths on which the named etchant breaks the named bond, though a water may bind the centre too, and which leave the cluster's other bonds whole. So an attack by another of the molecules, on another bond or on a capping group may be faster. Most of that search ran on a quicker network that we taught to copy the potential, which then refined the lowest. All structures are closed shells, so no path by way of radicals, or of the solid's own electrons and holes, was searched.", "structures_and_vibrations": "B3LYP-D4 in PySCF, in a C-PCM continuum of water with SMD's radii (but at least 2 Å for metals), then converged the lowest candidates, followed each saddle downhill to both its ends by relaxations in short steps, and gave the vibrations, by differences of its forces. Its basis is def2-SVP on H to F, and def2-TZVP on heavier atoms without the main groups' f functions, with diffuse functions on N, chalcogens and halogens. Every structure, vibration and energy here is from DFT or beyond. ", "energies": "Final energies are single points by PySCF, in the def2-TZVPD basis with density fitting, in SMD's continuum of water at 25 °C, with SMD18's radii for Br and I and at least 2 Å for each metal. Elements past Kr have def2's scalar-relativistic core potentials, and there is no other relativity, no spin–orbit coupling and no counterpoise correction. The second continuum is C-PCM, with 1.2 times the van der Waals radii (1.32 Å for H, and at least 2.4 Å for metals) and no surface tensions. The values in a vacuum are on the same structures. There most ions with two or more negative charges don't bind their last electrons, which only the basis holds in. CCSD(T) is a composite estimate of its basis limit in a vacuum, with ωB97M-V's solvation energy added: Hartree–Fock in quadruple zeta, MP2's correlation extrapolated from triple and quadruple zeta (both by PySCF), and Psi4's DLPNO-CCSD(T) less its local MP2 in triple zeta, with its normal cut-offs, but for a tight one on pairs and looser ones on triples. The bases are jun-cc-pV(n+d)Z for H, B to F and Al to Cl, cc-pwCVnZ for the d block, and aug-cc-pwCVnZ less its highest diffuse shell for the heavier p block, with core potentials from Cu on. The d block's outer cores and the heavier p block's d shells are correlated, and other cores are frozen. On 14 small reactions of ours, the local approximation was 0.014 eV (0.6% of their mean size) from canonical CCSD(T) on average, and at most 0.04 eV (3%), and bound every complex a little too weakly.", "charges_and_bond_orders": "Charges, Wiberg's bond orders (both in intrinsic atomic orbitals) and frontier levels are ωB97M-V's in SMD. Atoms are numbered by their lines in that point's own structure, and angles are in degrees.", "free_energies": "A free energy adds to each method's energy the zero-point and thermal terms of a rigid rotor and harmonic oscillator, with Grimme's free-rotor entropy for soft modes, at 1 mol/L. Each state is the lowest arrangement that was found for it, with no symmetry number or entropy of conformers, so values are for one bond. Changes of conformer and of hydrogen bonds, the moves of protons away from an intermediate's centre or within the reactants' and products' complexes, and a metal's uptake of water are all taken to be fast.", "barriers_and_rates": "The barrier is the largest rise in free energy along the path, from the separate reactants, their complex, or any intermediate that is reached before that rise's top. B3LYP-D4, with estimated thermal terms, judges which minima off the path are so reached. But where such a minimum seemed deep enough to raise the barrier, and its way in lay within about 30 kJ/mol of that top, ωB97M-V at 25 °C settles it for all methods. Every method's barrier is along the path that is lowest by ωB97M-V, which needn't be its own lowest. Rates are Eyring's, with no tunnelling or recrossing. The continuum is that of pure water at 25 °C at every temperature, which is a rough stand-in for a hot or concentrated bath, and its own entropy is counted in the energy. Bringing molecules together costs a gas's entropy here, so a barrier from the separate reactants probably grows too fast with temperature, by roughly 15 kJ/mol in 100 K, and these rates give no reliable activation energy."}, "known_errors": "These calculations missed their check against measurements, in every method. On 31 measured rates of molecules in water, ωB97M-V's barriers are 13 kJ/mol (17%) off on average, which is over a hundredfold in rate. It orders 49 of 53 clearly different pairs of molecules' rates rightly, but its differences are about as far off as the measured ones are large. Against 19 etch rates of Si, Ge and their compounds, each taken as one site's barrier, it's 27 kJ/mol (30%) off, and orders only 16 of 21 clear pairs rightly, so it doesn't predict selectivities. Its 22 activation energies are 30 kJ/mol (51%) too low on average. No molecule tested an oxidation, fluoride's attack on Si, or any bond of Si or Ge but Si–O, and nothing tested HfO₂, ZrO₂, a low-k film or any III–V compound but AlN. For Si–O bonds, ωB97M-V's barriers are 13 kJ/mol (19%) too high on average for four methylsiloxanes with H₃O⁺ and OH⁻, but 30 (30%) too low against six etch rates of silica. In our own tests, three new searches in place of the one, with an earlier and less thorough way of following them up, moved 102 barriers by 4 kJ/mol (6%) on average, 13 of them by over 10, and by at most 26. Converging and vibrating the structures again in a triple-zeta basis on every atom moved 21 smaller cases' barriers by 1.2 kJ/mol (1.4%) on average, and by at most 4. The forces leave out the grid's response. Adding it, on a finer grid, moved 34 structures' free energies by 0.3 kJ/mol on average (0.4% of a typical barrier), and by at most 3.", "separate_reactants": {"about": "The zero of every level is the cluster alone at 1 mol/L, and the etchant together with its waters at 13.8 mol/L, which is pure water's 55.3 shared among such clusters, each in the continuum.", "cluster": {"centre": "Si2", "centre's_charge": 1.73, "centre's_neighbours": [{"atoms": "Si2–O8", "group": "O(Si), which leaves", "length_ang": 1.667, "bond_order": 0.7, "charge": -1.01, "hydrogen_bonds_accepted": 0}, {"atoms": "Si2–C1", "group": "CH₃", "length_ang": 1.846, "bond_order": 0.82, "charge": -0.93, "angle_from_the_leaving_atom": 109}, {"atoms": "Si2–C3", "group": "CH₃", "length_ang": 1.847, "bond_order": 0.82, "charge": -0.93, "angle_from_the_leaving_atom": 109}, {"atoms": "Si2–O4", "group": "O(Si)", "length_ang": 1.668, "bond_order": 0.7, "charge": -1.01, "hydrogen_bonds_accepted": 0, "angle_from_the_leaving_atom": 105}], "highest_filled_eV": -10.246, "lowest_empty_eV": 0.933}, "etchant_with_its_waters": {"molecules": "4 H₂O", "highest_filled_eV": -11.552}}, "mechanism": "direct: no adduct of the new group was found to lie on the path", "lowest_path_found": [{"point": "the reactants' complex", "molecules": "Si₃C₂H₁₀O₃ + 4 H₂O", "free_energy_at_25_C_kJ_per_mol": {"ωB97M-V": 25.4, "PBE0-D3(BJ)": 24.7, "r²SCAN-D4": 23.6, "LC-ωPBE-D3(BJ)": 26.0, "ωB97M-V in C-PCM": 31.2}, "energy_without_thermal_terms_by_ωB97M-V_kJ_per_mol": -23.3, "centre": "Si2", "centre's_charge": 1.71, "centre's_neighbours": [{"atoms": "Si2–O8", "group": "O(Si), which leaves", "length_ang": 1.666, "bond_order": 0.71, "charge": -1.01, "hydrogen_bonds_accepted": 0}, {"atoms": "Si2–C1", "group": "CH₃", "length_ang": 1.843, "bond_order": 0.84, "charge": -0.92, "angle_from_the_leaving_atom": 110}, {"atoms": "Si2–C3", "group": "CH₃", "length_ang": 1.847, "bond_order": 0.82, "charge": -0.93, "angle_from_the_leaving_atom": 109}, {"atoms": "Si2–O4", "group": "O(Si)", "length_ang": 1.679, "bond_order": 0.69, "charge": -1.0, "hydrogen_bonds_accepted": 1, "angle_from_the_leaving_atom": 104}]}, {"point": "saddle 1", "what": "Between the two ends of its descents, Si2–O12 forms, Si2–O8 breaks, H23 moves from O9 to O11, H26 moves from O10 to O9, H27 moves from O12 to O10 and H30 moves from O11 to O8.", "unstable_mode_per_cm": "119i", "that_mode_mostly_changes": ["Si2–O8", "O10–H27"], "free_energy_at_25_C_kJ_per_mol": {"ωB97M-V": 131.5, "PBE0-D3(BJ)": 130.7, "r²SCAN-D4": 120.6, "LC-ωPBE-D3(BJ)": 133.0, "ωB97M-V in C-PCM": 142.5}, "energy_without_thermal_terms_by_ωB97M-V_kJ_per_mol": 86.2, "centre": "Si2", "centre's_charge": 1.69, "centre's_neighbours": [{"atoms": "Si2–O8", "group": "O(Si), which leaves", "length_ang": 2.753, "bond_order": 0.1, "charge": -1.1, "hydrogen_bonds_accepted": 1}, {"atoms": "Si2–C1", "group": "CH₃", "length_ang": 1.846, "bond_order": 0.85, "charge": -0.91, "angle_from_the_leaving_atom": 81}, {"atoms": "Si2–C3", "group": "CH₃", "length_ang": 1.844, "bond_order": 0.85, "charge": -0.91, "angle_from_the_leaving_atom": 87}, {"atoms": "Si2–O4", "group": "O(Si)", "length_ang": 1.633, "bond_order": 0.76, "charge": -0.99, "hydrogen_bonds_accepted": 0, "angle_from_the_leaving_atom": 78}, {"atoms": "Si2–O12", "group": "OH₂", "length_ang": 1.804, "bond_order": 0.5, "charge": -0.72, "hydrogen_bonds_accepted": 0, "angle_from_the_leaving_atom": 170}], "other_changing_bonds": [{"atoms": "O10–H27", "length_ang": 1.368, "bond_order": 0.29}, {"atoms": "O12–H27", "length_ang": 1.095, "bond_order": 0.54}]}, {"point": "the products' complex", "molecules": "Si₃C₂H₁₂O₄ + 3 H₂O", "free_energy_at_25_C_kJ_per_mol": {"ωB97M-V": 12.2, "PBE0-D3(BJ)": 6.0, "r²SCAN-D4": 4.5, "LC-ωPBE-D3(BJ)": 11.1, "ωB97M-V in C-PCM": 12.0}, "energy_without_thermal_terms_by_ωB97M-V_kJ_per_mol": -31.5, "centre": "Si2", "centre's_charge": 1.72, "centre's_neighbours": [{"atoms": "Si2–O8", "group": "OH(Si), which leaves", "length_ang": 4.392, "bond_order": 0, "charge": -0.91, "hydrogen_bonds_accepted": 1}, {"atoms": "Si2–C1", "group": "CH₃", "length_ang": 1.853, "bond_order": 0.81, "charge": -0.93}, {"atoms": "Si2–C3", "group": "CH₃", "length_ang": 1.852, "bond_order": 0.82, "charge": -0.92}, {"atoms": "Si2–O4", "group": "O(Si)", "length_ang": 1.659, "bond_order": 0.7, "charge": -1.01, "hydrogen_bonds_accepted": 0}, {"atoms": "Si2–O12", "group": "OH", "length_ang": 1.659, "bond_order": 0.74, "charge": -0.9, "hydrogen_bonds_accepted": 1}]}], "barrier": {"at_25_C_kJ_per_mol": {"ωB97M-V": 131.5, "PBE0-D3(BJ)": 130.7, "r²SCAN-D4": 120.6, "LC-ωPBE-D3(BJ)": 133.0, "ωB97M-V in C-PCM": 142.5}, "range_over_the_methods_kJ_per_mol": 21.9, "that_range_as_percent_of_ωB97M-V's_barrier": 17, "by_ωB97M-V_it_runs": "from the separate reactants to saddle 1", "its_parts_by_ωB97M-V_kJ_per_mol": {"energy_in_a_vacuum": 149.9, "the_continuum": -63.7, "zero_point_energy": 0.0, "thermal_enthalpy": -0.7, "minus_T_times_entropy": 46.0}, "the_same_rise_by_the_structures'_B3LYP-D4_kJ_per_mol": 125.5}, "rates": [{"celsius": 25, "barrier_by_ωB97M-V_kJ_per_mol": 131.5, "log10_of_the_rate_per_second_in_pure_water": {"ωB97M-V": -10.2, "PBE0-D3(BJ)": -10.1, "r²SCAN-D4": -8.3, "LC-ωPBE-D3(BJ)": -10.5, "ωB97M-V in C-PCM": -12.2}}, {"celsius": 80, "barrier_by_ωB97M-V_kJ_per_mol": 140.7, "log10_of_the_rate_per_second_in_pure_water": {"ωB97M-V": -7.9, "PBE0-D3(BJ)": -7.8, "r²SCAN-D4": -6.3, "LC-ωPBE-D3(BJ)": -8.2, "ωB97M-V in C-PCM": -9.6}}, {"celsius": 160, "barrier_by_ωB97M-V_kJ_per_mol": 154.1, "log10_of_the_rate_per_second_in_pure_water": {"ωB97M-V": -5.6, "PBE0-D3(BJ)": -5.5, "r²SCAN-D4": -4.3, "LC-ωPBE-D3(BJ)": -5.8, "ωB97M-V in C-PCM": -7.0}}], "another_path": {"mechanism": "associative: the centre takes a new group, and the bond breaks afterwards", "points": ["the reactants' complex", {"point": "saddle 2", "what": "Between the two ends of its descents, Si2–O9 forms, H25 moves from O12 to O10 and H29 moves from O9 to O12.", "unstable_mode_per_cm": "72i", "that_mode_mostly_changes": ["O12–H25", "O10–H25", "O9–H29"], "free_energy_at_25_C_kJ_per_mol": {"ωB97M-V": 127.4, "PBE0-D3(BJ)": 121.3, "r²SCAN-D4": 111.2, "LC-ωPBE-D3(BJ)": 126.1, "ωB97M-V in C-PCM": 138.0}, "energy_without_thermal_terms_by_ωB97M-V_kJ_per_mol": 79.2, "centre": "Si2", "centre's_charge": 1.65, "centre's_neighbours": [{"atoms": "Si2–O8", "group": "O(Si), which leaves", "length_ang": 1.706, "bond_order": 0.66, "charge": -1.01, "hydrogen_bonds_accepted": 0}, {"atoms": "Si2–C1", "group": "CH₃", "length_ang": 1.885, "bond_order": 0.79, "charge": -0.9, "angle_from_the_leaving_atom": 116}, {"atoms": "Si2–C3", "group": "CH₃", "length_ang": 1.884, "bond_order": 0.8, "charge": -0.89, "angle_from_the_leaving_atom": 120}, {"atoms": "Si2–O4", "group": "O(Si)", "length_ang": 1.83, "bond_order": 0.5, "charge": -1.04, "hydrogen_bonds_accepted": 0, "angle_from_the_leaving_atom": 92}, {"atoms": "Si2–O9", "group": "OH", "length_ang": 1.914, "bond_order": 0.42, "charge": -0.83, "hydrogen_bonds_accepted": 2, "angle_from_the_leaving_atom": 86}], "other_changing_bonds": [{"atoms": "O9–H29", "length_ang": 1.548, "bond_order": 0.19}, {"atoms": "O10–H25", "length_ang": 1.092, "bond_order": 0.55}, {"atoms": "O12–H25", "length_ang": 1.375, "bond_order": 0.29}, {"atoms": "O12–H29", "length_ang": 1.028, "bond_order": 0.66}]}, {"point": "intermediate 1", "what": "an adduct", "molecules": "Si₃C₂H₁₁O₄⁻ + H₃O⁺ + 2 H₂O", "free_energy_at_25_C_kJ_per_mol": {"ωB97M-V": 124.9, "PBE0-D3(BJ)": 118.7, "r²SCAN-D4": 108.4, "LC-ωPBE-D3(BJ)": 122.7, "ωB97M-V in C-PCM": 135.6}, "energy_without_thermal_terms_by_ωB97M-V_kJ_per_mol": 78.3, "centre": "Si2", "centre's_charge": 1.65, "centre's_neighbours": [{"atoms": "Si2–O8", "group": "O(Si), which leaves", "length_ang": 1.828, "bond_order": 0.5, "charge": -1.04, "hydrogen_bonds_accepted": 0}, {"atoms": "Si2–C1", "group": "CH₃", "length_ang": 1.885, "bond_order": 0.79, "charge": -0.9, "angle_from_the_leaving_atom": 93}, {"atoms": "Si2–C3", "group": "CH₃", "length_ang": 1.881, "bond_order": 0.8, "charge": -0.9, "angle_from_the_leaving_atom": 93}, {"atoms": "Si2–O4", "group": "O(Si)", "length_ang": 1.702, "bond_order": 0.66, "charge": -1.0, "hydrogen_bonds_accepted": 0, "angle_from_the_leaving_atom": 91}, {"atoms": "Si2–O9", "group": "OH", "length_ang": 1.923, "bond_order": 0.41, "charge": -0.83, "hydrogen_bonds_accepted": 2, "angle_from_the_leaving_atom": 174}]}, {"point": "saddle 3", "what": "Between the two ends of its descents, Si2–O8 breaks, H28 moves from O11 to O8 and H30 moves from O12 to O11.", "unstable_mode_per_cm": "106i", "that_mode_mostly_changes": ["Si2–O8"], "free_energy_at_25_C_kJ_per_mol": {"ωB97M-V": 132.5, "PBE0-D3(BJ)": 130.7, "r²SCAN-D4": 120.0, "LC-ωPBE-D3(BJ)": 132.2, "ωB97M-V in C-PCM": 143.7}, "energy_without_thermal_terms_by_ωB97M-V_kJ_per_mol": 79.7, "centre": "Si2", "centre's_charge": 1.64, "centre's_neighbours": [{"atoms": "Si2–O8", "group": "O(Si), which leaves", "length_ang": 2.131, "bond_order": 0.3, "charge": -1.03, "hydrogen_bonds_accepted": 1}, {"atoms": "Si2–C1", "group": "CH₃", "length_ang": 1.874, "bond_order": 0.81, "charge": -0.9, "angle_from_the_leaving_atom": 89}, {"atoms": "Si2–C3", "group": "CH₃", "length_ang": 1.876, "bond_order": 0.82, "charge": -0.89, "angle_from_the_leaving_atom": 84}, {"atoms": "Si2–O4", "group": "O(Si)", "length_ang": 1.694, "bond_order": 0.67, "charge": -1.0, "hydrogen_bonds_accepted": 0, "angle_from_the_leaving_atom": 84}, {"atoms": "Si2–O9", "group": "OH", "length_ang": 1.781, "bond_order": 0.56, "charge": -0.9, "hydrogen_bonds_accepted": 1, "angle_from_the_leaving_atom": 171}], "other_changing_bonds": [{"atoms": "O11–H30", "length_ang": 1.41, "bond_order": 0.26}, {"atoms": "O12–H30", "length_ang": 1.075, "bond_order": 0.57}]}, "the products' complex"], "barrier_at_25_C_kJ_per_mol": {"ωB97M-V": 132.5, "PBE0-D3(BJ)": 130.7, "r²SCAN-D4": 120.0, "LC-ωPBE-D3(BJ)": 132.2, "ωB97M-V in C-PCM": 143.7}}, "net_reaction": {"about": "That bond's reaction with the neutral reagent, between separate molecules in the continuum with no explicit water, each at 1 mol/L but for water, which is pure. Against eight measured equilibria, ωB97M-V's net reactions are 28 kJ/mol (109%) too favourable for the four in which HF replaces a borate's OH, and 6 (47%) off on average for the rest.", "smiles": "C[Si]1(C)O[SiH2]O[SiH2]O1 + O >> C[Si](C)(O)O[SiH2]O[SiH2]O", "free_energy_at_25_C_kJ_per_mol": {"ωB97M-V": 13.0, "PBE0-D3(BJ)": 10.1, "r²SCAN-D4": 8.2, "LC-ωPBE-D3(BJ)": 14.8, "CCSD(T)": 16.1, "ωB97M-V in C-PCM": 11.7}, "energy_without_thermal_terms_by_ωB97M-V_kJ_per_mol": -16.3}, "starts_in_the_search": 9209, "series": ["Si(CH₃)₂ in a ring of O and SiH₂, in which what changes is the ring's size", "Si(CH₃)₂–O in the ring Si(CH₃)₂O(SiH₂O)₂ with each etchant"], "structures_ang": {"the separate cluster": ["C -1.811 -0.753 -1.315", "Si -0.518 -0.552 -0.012", "C -0.571 -1.838 1.313", "O 0.989 -0.556 -0.724", "Si 2.221 0.526 -0.805", "O 1.743 1.873 0.025", "Si 0.340 2.256 0.810", "O -0.658 0.959 0.678", "H -1.728 0.039 -2.076", "H -2.819 -0.704 -0.870", "H -1.705 -1.729 -1.816", "H -0.432 -2.843 0.882", "H 0.223 -1.665 2.058", "H -1.544 -1.819 1.831", "H 2.480 0.889 -2.212", "H 3.427 -0.033 -0.163", "H -0.276 3.431 0.163", "H 0.639 2.521 2.232"], "the reactants' complex": ["C 0.105 -2.770 -0.386", "Si -0.770 -1.659 0.795", "C -1.427 -2.510 2.297", "O 0.263 -0.424 1.276", "Si -0.091 1.139 1.667", "O -1.310 1.613 0.650", "Si -2.481 0.704 -0.099", "O -2.018 -0.865 0.028", "O 2.896 2.547 -0.797", "O 0.281 2.883 -1.641", "O 2.422 -0.186 -0.751", "O 0.405 0.298 -2.573", "H 1.006 -3.196 0.085", "H -0.556 -3.604 -0.674", "H 0.405 -2.232 -1.297", "H -2.170 -3.274 2.016", "H -0.612 -3.010 2.847", "H -1.911 -1.789 2.976", "H 1.092 1.982 1.437", "H -0.567 1.218 3.063", "H -3.767 0.903 0.598", "H -2.561 1.109 -1.513", "H 3.019 2.931 0.084", "H 1.966 2.772 -1.045", "H -0.320 2.808 -0.881", "H 0.261 1.982 -2.051", "H 1.154 0.030 -1.984", "H 1.869 -0.356 0.032", "H 0.742 0.192 -3.475", "H 2.675 0.765 -0.683"], "saddle 1": ["C 1.728 -1.049 -0.538", "Si 0.044 -0.501 -1.061", "C -0.176 0.127 -2.781", "O -0.994 0.068 0.063", "Si -1.935 1.314 0.562", "O -1.389 2.723 -0.064", "Si 0.134 3.165 -0.624", "O 1.150 1.951 -0.475", "O 0.074 -1.187 2.788", "O -1.154 -2.902 1.157", "O 1.471 1.020 1.965", "O -0.783 -2.103 -1.140", "H 1.697 -1.490 0.469", "H 2.063 -1.832 -1.239", "H 2.458 -0.231 -0.549", "H -1.223 0.421 -2.953", "H 0.473 0.990 -2.980", "H 0.076 -0.673 -3.498", "H -3.319 1.096 0.087", "H -1.893 1.347 2.038", "H 0.500 4.375 0.172", "H -0.084 3.605 -2.033", "H 0.560 -0.395 2.434", "H 0.701 -1.622 3.385", "H -0.764 -3.778 1.310", "H -0.670 -2.271 1.771", "H -0.962 -2.522 -0.144", "H 1.269 1.758 2.559", "H -0.404 -2.795 -1.710", "H 1.350 1.391 1.030"], "the products' complex": ["C -0.318 1.472 3.115", "Si -0.607 0.674 1.468", "C -2.313 -0.014 1.249", "O 0.518 -0.533 1.297", "Si 0.799 -2.101 0.960", "O -0.051 -2.579 -0.357", "Si -0.371 -2.418 -1.958", "O 0.139 -0.967 -2.536", "O -1.345 1.181 -2.211", "O 2.612 0.022 -1.777", "O 2.156 2.334 -0.411", "O -0.368 1.764 0.240", "H -1.027 2.301 3.276", "H -0.449 0.743 3.931", "H 0.705 1.878 3.178", "H -2.426 -0.476 0.255", "H -2.522 -0.782 2.012", "H -3.072 0.780 1.348", "H 2.246 -2.259 0.707", "H 0.353 -2.949 2.086", "H 0.380 -3.458 -2.690", "H -1.833 -2.555 -2.133", "H -0.460 -0.164 -2.437", "H -2.290 0.978 -2.135", "H 3.154 0.133 -2.572", "H 1.750 -0.331 -2.100", "H -1.060 1.445 -1.298", "H 2.380 1.505 -0.909", "H 0.572 2.038 0.044", "H 2.746 2.336 0.358"], "saddle 2": ["C 0.086 -1.508 -1.819", "Si -0.511 -0.205 -0.595", "C 0.134 1.565 -0.582", "O -1.932 0.319 -1.622", "Si -3.422 -0.232 -1.872", "O -3.974 -0.923 -0.459", "Si -3.103 -1.083 0.937", "O -1.540 -0.761 0.647", "O 0.928 -0.667 0.579", "O 3.495 1.554 1.758", "O 1.244 0.898 2.643", "O 3.364 -0.128 -0.032", "H 1.085 -1.231 -2.197", "H 0.202 -2.484 -1.316", "H -0.582 -1.640 -2.682", "H 1.188 1.655 -0.285", "H 0.003 2.033 -1.569", "H -0.467 2.154 0.132", "H -3.489 -1.284 -2.920", "H -4.349 0.868 -2.236", "H -3.255 -2.475 1.420", "H -3.639 -0.140 1.948", "H 1.028 0.274 1.871", "H 0.850 -1.581 0.890", "H 3.528 0.833 0.938", "H 4.196 1.337 2.396", "H 3.394 0.274 -0.915", "H 2.563 1.359 2.214", "H 2.385 -0.395 0.128", "H 0.591 1.613 2.597"], "intermediate 1": ["C 0.836 -1.742 -1.565", "Si -0.193 -0.213 -1.170", "C -0.483 1.139 -2.445", "O -0.699 0.031 0.436", "Si -1.754 -0.524 1.530", "O -2.742 -1.644 0.822", "Si -2.773 -2.031 -0.799", "O -1.761 -1.057 -1.582", "O 1.373 0.715 -0.552", "O 2.357 -0.357 1.588", "O 0.827 2.775 0.927", "O 1.505 1.516 2.965", "H 1.887 -1.513 -1.802", "H 0.839 -2.400 -0.677", "H 0.403 -2.321 -2.394", "H 0.451 1.413 -2.962", "H -0.837 2.048 -1.928", "H -1.235 0.863 -3.197", "H -2.582 0.590 2.048", "H -1.040 -1.179 2.652", "H -4.166 -1.860 -1.281", "H -2.399 -3.466 -0.907", "H 2.030 0.842 -1.251", "H 1.999 -0.006 0.697", "H 1.908 -1.202 1.745", "H 0.723 1.270 3.491", "H 1.048 2.034 0.262", "H 1.428 3.509 0.728", "H 1.868 0.637 2.464", "H 1.182 2.133 2.158"], "saddle 3": ["C 0.951 -0.354 -2.646", "Si -0.041 -0.450 -1.060", "C -0.187 -2.085 -0.150", "O -0.421 1.048 -0.367", "Si 0.235 2.514 -0.117", "O 1.881 2.402 -0.127", "Si 2.786 0.999 -0.064", "O 1.773 -0.249 0.039", "O -1.687 -0.601 -1.724", "O -3.124 -0.441 0.517", "O 0.744 -0.225 2.439", "O -1.684 0.294 2.454", "H 1.803 -1.050 -2.617", "H 0.334 -0.596 -3.525", "H 1.363 0.658 -2.797", "H 0.788 -2.585 -0.068", "H -0.890 -2.753 -0.671", "H -0.569 -1.935 0.870", "H -0.218 3.029 1.194", "H -0.162 3.453 -1.193", "H 3.666 1.096 1.130", "H 3.637 0.982 -1.281", "H -2.637 -0.520 -0.360", "H -1.958 0.166 -2.250", "H -2.065 -0.092 3.262", "H -3.515 -1.313 0.678", "H 0.922 -1.073 2.874", "H 1.161 -0.292 1.512", "H -2.244 -0.051 1.635", "H -0.643 0.027 2.412"]}, "run_times": ["search by a learned potential (OrbMol-v2) plus a model of solvation (30 atoms): 1,006 s on 32 vCPUs (AMD EPYC).", "convergence of saddles, with the descents to their ends, by B3LYP-D4 in C-PCM water, in PySCF, 3 runs (30 atoms): 389 to 1,124 s each on 8 vCPUs (AMD EPYC, Intel Xeon).", "relaxation of the lowest candidates by B3LYP-D4 in C-PCM water, in PySCF, 5 runs (18 to 30 atoms): 38 to 453 s each on 8 vCPUs (AMD EPYC, Intel Xeon).", "vibrations by B3LYP-D4 in C-PCM water, in PySCF, 6 runs (30 atoms): 554 to 1,064 s each on 32 vCPUs (AMD EPYC, Intel Xeon).", "def2-TZVPD single points in PySCF, in four functionals in SMD water, and in ωB97M-V also in C-PCM and a vacuum, 6 runs (30 atoms): 520 to 1,062 s each on 8 vCPUs (AMD EPYC, Intel Xeon).", "search by a learned potential (OrbMol-v2) plus a model of solvation, 3 runs (12 to 21 atoms): 29 to 287 s each on 16 vCPUs (AMD EPYC).", "vibrations by B3LYP-D4 in C-PCM water, in PySCF, 2 runs (18 to 21 atoms): 244 to 471 s each on 16 vCPUs (AMD EPYC).", "relaxation of the lowest candidates by B3LYP-D4 in C-PCM water, in PySCF, 2 runs (3 to 12 atoms): 17 to 133 s each on 4 vCPUs (AMD EPYC).", "vibrations by B3LYP-D4 in C-PCM water, in PySCF, 2 runs (3 to 12 atoms): 7 to 235 s each on 4 vCPUs (AMD EPYC, Intel Xeon).", "search by a learned potential (OrbMol-v2) plus a model of solvation (3 atoms): 10 s on 4 vCPUs (AMD EPYC).", "def2-TZVPD single points in PySCF, in four functionals in SMD water, and in ωB97M-V also in C-PCM and a vacuum, 4 runs (3 to 21 atoms): 18 to 446 s each on 4 vCPUs (AMD EPYC)."]}